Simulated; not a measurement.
{"formula": "Cs2SO4", "space_group": "Pnma", "property": "electronic permittivity and Born charges", "method": {"name": "HSE06 perturbation theory, with the ions held, on the structure from r²SCAN", "program": "dft", "known_error": "In our tests of HSE06 on 19 crystals without moments, the electronic permittivity was typically 2% from the measured one, and at worst 35% too low."}, "notes": ["The indices and the reflectance, at normal incidence, hold well below the gap and above the vibrations, and the polarisability is by Clausius and Mossotti's relation. A single permittivity is a mean over directions, and the single index and the reflectance follow from the mean electronic permittivity. The principal indices are listed lowest first, and the birefringence is their spread.", "Tensors have x along a and y in the plane of a and b, and a Born tensor is that of the atom at its site's listed position, with a row for each direction of the field. An element's sites are numbered in the structure's order.", "The structure's stability wasn't tested in HSE06.", "The remaining notes are on the crystal's structure and ground state.", "The gap in r²SCAN is typically 20 to 30% too narrow, by our tests."], "caution": "The crystal's structure or ground state is in some doubt; see the notes after the results.", "values": {"electronic_permittivity": 2.42, "refractive_index": 1.56, "principal_refractive_indices": [1.552, 1.556, 1.558], "birefringence": 0.006, "reflectance_below_the_gap": 0.047, "electronic_polarisability_Å3_per_formula_unit": 10.9, "electronic_permittivity_tensor": [[2.41, 0, 0], [0, 2.43, 0], [0, 0, 2.42]], "born_charges_e": [{"site": "Cs1", "mean": 1.4, "tensor": [[1.36, 0, 0.02], [0, 1.41, 0], [0.01, 0, 1.42]]}, {"site": "Cs2", "mean": 1.35, "tensor": [[1.37, 0, 0.01], [0, 1.36, 0], [0.04, 0, 1.32]]}, {"site": "S", "mean": 3.32, "tensor": [[3.25, 0, 0], [0, 3.38, 0], [0.04, 0, 3.32]]}, {"site": "O1", "mean": -1.53, "tensor": [[-1.21, 0, -0.27], [0, -1.19, 0], [-0.28, 0, -2.2]]}, {"site": "O2", "mean": -1.47, "tensor": [[-2.22, 0, 0.01], [0, -1.07, 0], [-0.02, 0, -1.12]]}, {"site": "O3", "mean": -1.53, "tensor": [[-1.28, -0.31, 0.16], [-0.32, -1.95, 0.46], [0.14, 0.44, -1.37]]}]}, "measured": ["Measured: refractive index 1.564 (at 589 nm)."], "structure": {"cell": {"a": 8.279, "b": 6.259, "c": 10.962}, "sites": [["Cs", "4c", 0.0121, 0.25, 0.1982], ["Cs", "4c", 0.3264, 0.25, 0.9086], ["S", "4c", 0.2587, 0.25, 0.5828], ["O", "4c", 0.2026, 0.25, 0.4536], ["O", "4c", 0.4376, 0.25, 0.5881], ["O", "8d", 0.1949, 0.056, 0.6448]], "relaxed_in": "r²SCAN", "starting_structure": "a measured one from the Crystallography Open Database"}, "ground_state": {"method": "r²SCAN", "program": "dft", "energy_above_hull_meV_per_atom": 0, "magnetic_order": "none"}, "notes_on_the_results": {"notes": ["The remaining notes are on the crystal's structure and ground state.", "Learned potentials relaxed some other structures of this formula and put them higher, and DFT didn't calculate them, so one may still be lower."]}, "run_times": {"this_property": ["HSE06 single point (28 atoms, 8 k-points): 25 s on 16 vCPUs (AMD EPYC).", "HSE06 DFPT permittivity and Born charges with their ground state (28 atoms, 8 k-points, further k-points of its own for the field's response): 56 s on 32 vCPUs (AMD EPYC).", "Together these used 37 vCPU-minutes."]}}